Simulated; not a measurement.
{"formula": "Ag2GaTe3", "space_group": "Cc", "property": "plasma frequency and Fermi velocity", "method": {"name": "r²SCAN+rVV10", "program": "The DFT code and BoltzTraP2 26.3.1", "known_error": "In our tests on 28 metals, its plasma frequencies missed the measured ones by 13% in the median and were mostly too high, most of all in the magnets Fe and FeSn, at 1.7 and 2.6 times the measured."}, "notes": ["BoltzTraP2 interpolated the bands from 464 irreducible k-points. The sums over the Fermi surface are at 300 K, without spin–orbit coupling. The plasma frequency is Drude's, unscreened. All electrons are taken to have one mean free path λ, which isn't calculated. Correlations that make electrons heavier are left out."], "structure": {"cell": {"a": 7.631, "b": 13.36, "c": 7.499, "beta": 108.67}, "sites": [["Ag", "4a", 0, 0.0848, 0], ["Ag", "4a", 0.005, 0.2547, 0.501], ["Ga", "4a", 0.0148, 0.418, 0.0111], ["Te", "4a", 0.374, 0.4149, 0.1175], ["Te", "4a", 0.383, 0.0772, 0.1372], ["Te", "4a", 0.3828, 0.2429, 0.618]], "relaxed_in": "r²SCAN+rVV10", "starting_structure": "a calculated one from the Alexandria database"}, "values": {"plasma_frequency_eV": 2.43, "rms_fermi_velocity_1e5_m_per_s": 3.8, "resistivity_times_mean_free_path_1e-16_ohm_m2": 34.3, "lowest_plasma_frequency_eV": 2.08, "highest_plasma_frequency_eV": 2.79, "resistivity_times_mean_free_path_along_best_axis_1e-16_ohm_m2": 25.2, "resistivity_times_mean_free_path_along_worst_axis_1e-16_ohm_m2": 47.6}, "ground_state": {"method": "r²SCAN+rVV10", "program": "dft", "energy_above_hull_meV_per_atom": 52, "magnetic_order": "none"}, "notes_on_the_results": {"notes": ["The plasma frequency is 2.79 eV along c, 2.35 normal to the bc plane and 2.08 along b, with a root mean square of 2.43. On their own k-mesh, these sums have 0.47 states per eV and atom at the Fermi level.", "The resistivity times λ is 25.2 × 10⁻¹⁶ Ω m² at 3° from c, 37.2 at 3° from the normal to the bc plane and 47.6 along b, with a harmonic mean of 34.3."]}, "run_times": {"this_property": ["r²SCAN+rVV10 single point with band energies, 5 runs (12 atoms, 135 k-points): from 31 s (bands at 76 k-points) to 77 s (bands at 464 k-points) on 16 vCPUs (AMD EPYC), summing to 4.4 min.", "BoltzTraP2, band interpolation and Boltzmann transport, 3 runs (12 atoms, 5 bands): from 3 s (76 irreducible k-points) to 4 s (464 irreducible k-points) on 4 vCPUs (AMD EPYC), summing to 10 s.", "Together these used 71 vCPU-minutes."]}}